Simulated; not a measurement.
{"formula": "C17H13N3O", "space_group": "P-1", "property": "electric field gradients and quadrupole couplings", "method": {"name": "r²SCAN+rVV10", "program": "dft", "known_error": "In our tests on 74 crystals, 83 quadrupole couplings of various elements lay typically 10% from the measured ones, and within 25% four times in five, though small ones can be far off."}, "notes": ["The gradients are for atoms at rest. Vzz is the tensor's principal value of largest size. A coupling is the size of eQVzz/h, for the isotope's tabulated quadrupole moment Q (Stone, IAEA, INDC(NDS)-0833, 2021). A site's number counts its element's sites in the structure's order.", "Our tests had no ²H, and no ¹⁴N in a molecule. Where water or a CH₃, NH₃ or NH₄ group turns, a measured coupling is an average, and can be far smaller.", "The remaining notes are on the crystal's structure and ground state.", "In a crystal of molecules, the gap in r²SCAN+rVV10 was typically 35 to 45% narrower than by G₀W₀ in our tests."], "caution": "Some of these results are doubtful; see the notes after them.", "values": {"sites": {"C1": {"Vzz_1e21_V_per_m2": 3.17, "asymmetry": 0.05}, "C2": {"Vzz_1e21_V_per_m2": 3.29, "asymmetry": 0.21}, "C3": {"Vzz_1e21_V_per_m2": 3.28, "asymmetry": 0.04}, "C4": {"Vzz_1e21_V_per_m2": 3.73, "asymmetry": 0.01}, "C5": {"Vzz_1e21_V_per_m2": 3.3, "asymmetry": 0.21}, "C6": {"Vzz_1e21_V_per_m2": -1.99, "asymmetry": 0.6}, "C7": {"Vzz_1e21_V_per_m2": 3.12, "asymmetry": 0.91}, "C8": {"Vzz_1e21_V_per_m2": 2.76, "asymmetry": 0.89}, "C9": {"Vzz_1e21_V_per_m2": 2.49, "asymmetry": 0.42}, "C10": {"Vzz_1e21_V_per_m2": 3.14, "asymmetry": 0.09}, "C11": {"Vzz_1e21_V_per_m2": 3.0, "asymmetry": 0.12}, "C12": {"Vzz_1e21_V_per_m2": 0.96, "asymmetry": 0.22}, "C13": {"Vzz_1e21_V_per_m2": -3.15, "asymmetry": 0.13}, "C14": {"Vzz_1e21_V_per_m2": 2.59, "asymmetry": 0.16}, "C15": {"Vzz_1e21_V_per_m2": 3.06, "asymmetry": 0.14}, "C16": {"Vzz_1e21_V_per_m2": 2.35, "asymmetry": 0.33}, "C17": {"Vzz_1e21_V_per_m2": 2.76, "asymmetry": 0.29}, "H1": {"Vzz_1e21_V_per_m2": 2.8, "asymmetry": 0.05, "isotope": "2H", "quadrupole_coupling_size_MHz": 0.194, "highest_NQR_line_MHz": 0.148}, "H2": {"Vzz_1e21_V_per_m2": 2.89, "asymmetry": 0.05, "isotope": "2H", "quadrupole_coupling_size_MHz": 0.199, "highest_NQR_line_MHz": 0.152}, "H3": {"Vzz_1e21_V_per_m2": 2.84, "asymmetry": 0.05, "isotope": "2H", "quadrupole_coupling_size_MHz": 0.196, "highest_NQR_line_MHz": 0.149}, "H4": {"Vzz_1e21_V_per_m2": 2.81, "asymmetry": 0.05, "isotope": "2H", "quadrupole_coupling_size_MHz": 0.194, "highest_NQR_line_MHz": 0.148}, "H5": {"Vzz_1e21_V_per_m2": 2.84, "asymmetry": 0.07, "isotope": "2H", "quadrupole_coupling_size_MHz": 0.196, "highest_NQR_line_MHz": 0.151}, "H6": {"Vzz_1e21_V_per_m2": 2.88, "asymmetry": 0.06, "isotope": "2H", "quadrupole_coupling_size_MHz": 0.199, "highest_NQR_line_MHz": 0.152}, "H7": {"Vzz_1e21_V_per_m2": 2.89, "asymmetry": 0.06, "isotope": "2H", "quadrupole_coupling_size_MHz": 0.2, "highest_NQR_line_MHz": 0.153}, "H8": {"Vzz_1e21_V_per_m2": 2.85, "asymmetry": 0.03, "isotope": "2H", "quadrupole_coupling_size_MHz": 0.197, "highest_NQR_line_MHz": 0.149}, "H9": {"Vzz_1e21_V_per_m2": 2.67, "asymmetry": 0.03, "isotope": "2H", "quadrupole_coupling_size_MHz": 0.185, "highest_NQR_line_MHz": 0.14}, "H10": {"Vzz_1e21_V_per_m2": 2.92, "asymmetry": 0.06, "isotope": "2H", "quadrupole_coupling_size_MHz": 0.201, "highest_NQR_line_MHz": 0.154}, "H11": {"Vzz_1e21_V_per_m2": 2.92, "asymmetry": 0.06, "isotope": "2H", "quadrupole_coupling_size_MHz": 0.202, "highest_NQR_line_MHz": 0.154}, "H12": {"Vzz_1e21_V_per_m2": 2.89, "asymmetry": 0.07, "isotope": "2H", "quadrupole_coupling_size_MHz": 0.199, "highest_NQR_line_MHz": 0.153}, "H13": {"Vzz_1e21_V_per_m2": 2.77, "asymmetry": 0.04, "isotope": "2H", "quadrupole_coupling_size_MHz": 0.192, "highest_NQR_line_MHz": 0.145}, "O": {"Vzz_1e21_V_per_m2": -14.6, "asymmetry": 0.24, "isotope": "17O", "quadrupole_coupling_size_MHz": 9.02, "highest_NQR_line_MHz": 2.67}, "N1": {"Vzz_1e21_V_per_m2": -6.69, "asymmetry": 0.57, "Vzz_axis": "towards a neighbouring C", "isotope": "14N", "quadrupole_coupling_size_MHz": 3.3, "highest_NQR_line_MHz": 2.95}, "N2": {"Vzz_1e21_V_per_m2": -8.71, "asymmetry": 0.46, "Vzz_axis": "at 89° to its shortest bond (to C)", "isotope": "14N", "quadrupole_coupling_size_MHz": 4.3, "highest_NQR_line_MHz": 3.72}, "N3": {"Vzz_1e21_V_per_m2": -9.58, "asymmetry": 0.76, "Vzz_axis": "at 34° to its shortest bond (to C)", "isotope": "14N", "quadrupole_coupling_size_MHz": 4.74, "highest_NQR_line_MHz": 4.46}}}, "structure": {"cell": {"a": 8.016, "b": 9.11, "c": 9.36, "alpha": 75.16, "beta": 85.33, "gamma": 86.17}, "sites": [["C", "2i", -0.0049, 0.2041, 0.2097], ["C", "2i", 0.04, 0.4627, 0.3077], ["C", "2i", 0.0654, 0.5288, 0.8042], ["C", "2i", 0.0875, 0.6578, 0.8535], ["C", "2i", 0.1009, 0.1943, 0.3222], ["C", "2i", 0.1242, 0.3243, 0.3705], ["C", "2i", 0.2367, 0.3201, 0.4828], ["C", "2i", 0.2695, 0.135, 0.7397], ["C", "2i", 0.2699, 0.8991, 0.0277], ["C", "2i", 0.2743, 0.7806, 0.1547], ["C", "2i", 0.3418, 0.2268, 0.5957], ["C", "2i", 0.3665, 0.7875, 0.547], ["C", "2i", 0.392, 0.9015, 0.9116], ["C", "2i", 0.3984, 0.6645, 0.1688], ["C", "2i", 0.4805, 0.3317, 0.9471], ["C", "2i", 0.4826, 0.2144, 0.0754], ["C", "2i", 0.4935, 0.8454, 0.4259], ["H", "2i", 0.0233, 0.8957, 0.8291], ["H", "2i", 0.0575, 0.5622, 0.347], ["H", "2i", 0.1287, 0.4208, 0.8524], ["H", "2i", 0.1691, 0.6512, 0.9421], ["H", "2i", 0.1699, 0.0888, 0.3694], ["H", "2i", 0.1737, 0.9891, 0.0184], ["H", "2i", 0.1784, 0.7816, 0.243], ["H", "2i", 0.2587, 0.8673, 0.5436], ["H", "2i", 0.3248, 0.6782, 0.5384], ["H", "2i", 0.3837, 0.4218, 0.9386], ["H", "2i", 0.3867, 0.2105, 0.1641], ["H", "2i", 0.4027, 0.5734, 0.2693], ["H", "2i", 0.4189, 0.7667, 0.6551], ["O", "2i", 0.1332, 0.1551, 0.8025], ["N", "2i", 0.3044, 0.4002, 0.5506], ["N", "2i", 0.3907, 0.0205, 0.7822], ["N", "2i", 0.4685, 0.9654, 0.3199]], "relaxed_in": "r²SCAN+rVV10", "starting_structure": "a measured one from the Crystallography Open Database"}, "ground_state": {"method": "r²SCAN+rVV10", "program": "dft", "energy_above_hull_meV_per_atom": 275, "magnetic_order": "none"}, "notes_on_the_results": {"notes": ["By Löwdin's projections, N1's p orbital along the axis of Vzz holds 1.40 electrons, and the two across it 1.13 each on average; N2's p orbital along the axis of Vzz holds 1.55 electrons, and the two across it 1.13 each on average; N3's p orbital along the axis of Vzz holds 1.54 electrons, and the two across it 1.11 each on average. These counts move charge from anions to cations, so they compare only between sites with like neighbours, and to about 0.03 electron. In our tests such counts followed large changes of a gradient, but not always those of about 10%.", "Where the asymmetry is near 1, Vzz's sign and axis say little.", "The remaining notes are on the crystal's structure and ground state.", "Its volume ends 6% smaller than in the measured structure from which it began. The calculation leaves out thermal and zero-point expansion."]}, "run_times": {"this_property": ["r²SCAN+rVV10 single point with electric field gradients (68 atoms, 64 k-points): 21 s on 16 vCPUs (AMD EPYC).", "r²SCAN+rVV10 single point (68 atoms, 64 k-points): 32 s on 16 vCPUs (AMD EPYC).", "Together these used 14 vCPU-minutes."]}}